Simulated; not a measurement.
{"formula": "TaPt3", "space_group": "P2_1/m", "property": "relaxed structure and ground state", "method": {"name": "PBEsol", "program": "dft", "in_general": "The crystal is relaxed with density functional theory in a plane-wave PAW code, using PBEsol, a GGA functional, with spin. DFT starts from a learned potential's guess (PET-MAD or PET-OMat) where that lies near the starting structure, and from the starting structure too where the guess goes far. A few collinear magnetic orders are tried wherever a moment survives, and the relaxation keeps the starting symmetry unless such an order lowers it. All this is at 0 K, for perfectly ordered crystals, without zero-point energy, spin–orbit coupling, a Hubbard U or long-range dispersion forces."}, "structure": {"cell": {"a": 4.872, "b": 5.538, "c": 9.277, "beta": 100.64}, "sites": [["Ta", "2e", 0.1208, 0.25, 0.3776], ["Ta", "2e", 0.2879, 0.25, 0.873], ["Pt", "2e", 0.7075, 0.25, 0.1281], ["Pt", "2e", 0.8909, 0.25, 0.6243], ["Pt", "4f", 0.2084, 0.0013, 0.1229], ["Pt", "4f", 0.3802, -0.0013, 0.6258]], "relaxed_in": "PBEsol", "starting_structure": "a measured one from the Crystallography Open Database", "before_relaxation": {"space_group": "P2_1/m", "cell": {"a": 4.869, "b": 5.537, "c": 9.267, "beta": 100.59}, "sites": [["Ta", "2e", 0.125, 0.25, 0.375], ["Ta", "2e", 0.2917, 0.25, 0.875], ["Pt", "2e", 0.7083, 0.25, 0.125], ["Pt", "2e", 0.875, 0.25, 0.625], ["Pt", "4f", 0.2083, 0, 0.125], ["Pt", "4f", 0.375, 0, 0.625]]}}, "values": {"volume_Å3_per_atom": 15.37, "density_g_per_cm3": 20.69, "formation_energy_eV_per_atom": -0.742, "band_gap_eV": 0.0, "magnetic_order": "none"}, "measured": ["Measured at an unlisted temperature: a = 4.869 Å, b = 5.537 Å, c = 9.267 Å and β = 100.59° (Transactions of the Metallurgical Society of AIME 233, 855, 1965; COD 1523695). The relaxed volume is 0.2% larger. In the measured cell, the relaxed fractional coordinates put every atom within 0.08 Å of its measured place."], "notes_on_the_results": {"notes": ["Relaxed TaPt₃: space group P2_1/m, 16 atoms in the primitive cell, 15.37 Å³ per atom, 20.69 g/cm³", "Neighbours: Ta1 has 12 Pt at 2.73 to 2.83 Å [anticuboctahedron]. Ta2 has 12 Pt at 2.72 to 2.83 Å [cuboctahedron]. Pt1 has 8 Pt (2 at 2.77, 2 at 2.79 and 4 at 2.81 Å) and 4 Ta (3 at 2.77 and 1 at 2.83 Å) [cuboctahedron]. Pt2 has 4 Ta (1 at 2.72, 1 at 2.73 and 2 at 2.77 Å) and 8 Pt at 2.76 to 2.85 Å [anticuboctahedron]. Pt3 has 8 Pt at 2.75 to 2.84 Å and 4 Ta at 2.78 to 2.83 Å [cuboctahedron]. Pt4 has 8 Pt at 2.75 to 2.85 Å and 4 Ta (2 at 2.79 and 2 at 2.80 Å) [anticuboctahedron]. The shortest Ta–Ta distance is 3.90 Å.", "Formation energy: −0.742 eV per atom, from bcc Ta (space group Im-3m) and fcc Pt (space group Fm-3m).", "Magnetism: no moments. No lower state came from starting with parallel spins.", "Band gap (PBEsol): none, so it is a metal. The density of states at the Fermi level, averaged over about 0.1 eV, is 0.36 per eV per atom."]}, "run_times": {"this_calculation": ["The learned potential PET-MAD, first guess at the structure, which DFT may not use (16 atoms): 11 s on 4 vCPUs (AMD EPYC).", "PBEsol single point, 2 runs (16 atoms): 12 s (140 k-points, light settings) and 17 s (36 k-points, spin-polarised) on 4 vCPUs (Intel Xeon).", "PBEsol single point, 3 runs (16 atoms): from 6 s (140 k-points, spin-polarised, light settings) to 42 s (400 k-points) on 16 vCPUs, summing to 55 s.", "PBEsol relaxation (16 atoms, 168 k-points, 5 steps): 9 s on 16 vCPUs (AMD EPYC).", "PBEsol single point with band energies (16 atoms, 192 k-points, bands at 261 k-points): 31 s on 16 vCPUs (AMD EPYC).", "Together these used 28 vCPU-minutes."]}}